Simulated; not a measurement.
{"formula": "V3Ge", "space_group": "Pm-3n", "property": "the elastic constants, and the bulk, shear and Young's moduli", "method": {"name": "small strains, starting from the crystal as relaxed in r²SCAN", "program": "VASP 6.6.1", "run_in": "r²SCAN", "as_run": ["VASP strained the relaxed crystal, in r²SCAN."], "in_general": "The cell is strained slightly along each independent direction, its atoms are relaxed, and the elastic constants are read from the stresses, in the ground state's own method and magnetic order. The moduli are Hill's means for a dense polycrystal at 0 K. They say how a perfect crystal gives at first, and nothing of when it yields or breaks. Our DFT code, VASP or ABINIT gives the forces and stresses, and our own scripts fit the constants to them. Outside our DFT code they also relax the atoms, and they correct VASP's stress for its cutoff."}, "notes": ["VASP strained the relaxed crystal, in r²SCAN."], "caution": "Some of these results are doubtful; see the notes after them.", "values": {"bulk_modulus_in_GPa": null, "shear_modulus_in_GPa": null, "Young's_modulus_in_GPa": null}, "structure": {"cell": {"a": 4.735}, "sites": [["V", "6c", 0.25, 0, 0.5], ["Ge", "2a", 0, 0, 0]], "relaxed_in": "r²SCAN", "starting_structure": "a measured one from the Crystallography Open Database"}, "notes_on_the_results": {"notes": ["Stiffness: no reliable result. A strained cell lies 0.6 meV per atom lower than it would if its stress were linear in the strain, so the stresses give no reliable elastic constants. That can happen where a strain lets an open shell's orbitals or spins settle into another state, or where the crystal is near an instability.", "A linear fit to the stresses all the same gives, in GPa, C₁₁ = 296, C₁₂ = 149, C₄₄ = 61.2 (atoms relaxed under strains of about 2%). Hill's mean of those gives a bulk modulus of 198 GPa and a shear modulus of 66.0 GPa. These numbers may be far off, and don't count as results."]}, "run_times": {"this_calculation": ["The learned potential PET-OMat, finite-difference Hessian to precondition DFT's relaxation, 3 runs (8 atoms): 1 to 8 s each on 4 vCPUs (AMD EPYC), summing to 17 s.", "VASP, r²SCAN relaxation in a fixed cell for the elastic constants, 2 runs (8 atoms, 14×14×14 k-mesh, spin-polarised, 4 steps): 57 to 66 min each on 32 vCPUs.", "VASP, r²SCAN relaxation in a fixed cell for the elastic constants (8 atoms, 14×14×14 k-mesh, spin-polarised, 1 step): 7.2 min on 16 vCPUs (AMD EPYC).", "Together these used 68 vCPU-hours."]}}